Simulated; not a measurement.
{"formula": "BaMgCdAs2", "space_group": "P3m1", "property": "effective masses", "method": {"name": "r²SCAN+rVV10 without spin–orbit coupling or phonons, as the bare bands' conductivity masses, averaged over each edge's carriers at 300 K", "program": "The DFT code and BoltzTraP2 26.3.1", "known_error": "In our tests against HSE06 with spin–orbit coupling, r²SCAN's mean masses were 8% off for the electrons of 12 semiconductors and 13% off for the holes of nine, which were mostly too light."}, "notes": ["A carrier's mass is the harmonic mean over directions.", "The distance to the next band is the least at one k-point, among the states within 0.1 eV of the edge.", "Spin–orbit coupling splits a degenerate valence top, and can make the holes' density-of-states mass lighter."], "caution": "The crystal's structure or ground state is in some doubt; see the notes after the results.", "values": {"electron_mass_mₑ": 0.13, "electron_masses_by_direction_mₑ": {"in the ab plane": 0.11, "along c": 0.17}, "electron_density_of_states_mass_mₑ": 0.12, "effective_density_of_conduction_states_at_300_K_per_cm3": 1e+18, "conduction_bottom_at": "Γ", "distance_to_the_next_conduction_band_eV": 0.91, "hole_mass_mₑ": 0.42, "hole_masses_by_direction_mₑ": {"in the ab plane": 0.35, "along c": 0.73}, "hole_density_of_states_mass_mₑ": 0.85, "effective_density_of_valence_states_at_300_K_per_cm3": 2e+19, "valence_top_at": "Γ", "distance_to_the_next_valence_band_eV": 0.0}, "structure": {"cell": {"a": 4.493, "c": 7.704}, "sites": [["Ba", "1a", 0, 0, 0], ["Mg", "1b", "1/3", "2/3", 0.3801], ["Cd", "1c", "2/3", "1/3", 0.6287], ["As", "1b", "1/3", "2/3", 0.7352], ["As", "1c", "2/3", "1/3", 0.2713]], "relaxed_in": "r²SCAN+rVV10", "starting_structure": "a calculated one from the Open Quantum Materials Database"}, "ground_state": {"method": "r²SCAN+rVV10", "program": "dft", "energy_above_hull_meV_per_atom": 0, "magnetic_order": "none"}, "notes_on_the_results": {"notes": ["Two bands meet at the valence top, to within 5 meV.", "The remaining notes are on the crystal's structure and ground state.", "At its size, the gap in r²SCAN+rVV10 is typically 20 to 40% too narrow, by our tests, and can be under half the real one."]}, "run_times": {"this_property": ["r²SCAN+rVV10 single point with band energies, 3 runs (5 atoms, 75 k-points): from 5 s (bands at 1 k-point) to 19 s (bands at 54 k-points) on 4 vCPUs, summing to 39 s.", "r²SCAN+rVV10 single point with band energies, 4 runs (5 atoms, 75 k-points): from 8 s (bands at 253 k-points) to 10 s (bands at 320 k-points) on 16 vCPUs, summing to 36 s.", "BoltzTraP2, band interpolation and Boltzmann transport (5 atoms, 4 bands, 761 irreducible k-points): 28 s on 4 vCPUs (Intel Xeon).", "Together these used 14 vCPU-minutes."]}}